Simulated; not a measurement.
{"formula": "Ni5Pt", "space_group": "Cmmm", "property": "plasma frequency and Fermi velocity", "method": {"name": "r²SCAN", "program": "The DFT code and BoltzTraP2 26.3.1", "known_error": "In our tests on 28 metals, its plasma frequencies missed the measured ones by 13% in the median and were mostly too high, most of all in the magnets Fe and FeSn, at 1.7 and 2.6 times the measured."}, "notes": ["BoltzTraP2 interpolated the bands from 9612 irreducible k-points. The sums over the Fermi surface are at 300 K, without spin–orbit coupling. The plasma frequency is Drude's, unscreened. All electrons are taken to have one mean free path λ, which isn't calculated. Correlations that make electrons heavier are left out.", "These are the figures of the magnetic order that is given, and can change much with that order.", "The remaining notes are on the crystal's structure and ground state.", "r²SCAN can give a metal moments that are too large, or that the real one lacks, and can choose the wrong order."], "values": {"plasma_frequency_eV": 6.57, "rms_fermi_velocity_1e5_m_per_s": 3.95, "resistivity_times_mean_free_path_1e-16_ohm_m2": 5.77, "lowest_plasma_frequency_eV": 6.52, "highest_plasma_frequency_eV": 6.65, "resistivity_times_mean_free_path_along_best_axis_1e-16_ohm_m2": 5.46, "resistivity_times_mean_free_path_along_worst_axis_1e-16_ohm_m2": 6.09, "spin_polarisation_of_current_percent": 21}, "structure": {"cell": {"a": 3.586, "b": 10.672, "c": 3.585}, "sites": [["Ni", "2a", 0, 0, 0], ["Ni", "4i", 0, 0.3287, 0], ["Ni", "4j", 0, 0.1712, 0.5], ["Pt", "2c", 0.5, 0, 0.5]], "relaxed_in": "r²SCAN", "starting_structure": "a calculated one from the Alexandria database"}, "ground_state": {"method": "r²SCAN", "program": "dft", "energy_above_hull_meV_per_atom": 8, "magnetic_order": "ferromagnetic"}, "notes_on_the_results": {"notes": ["The plasma frequency is 6.65 eV along a, 6.54 along b and 6.52 along c, with a root mean square of 6.57.", "The resistivity times λ is 5.46 × 10⁻¹⁶ Ω m² along a, 5.80 along c and 6.09 along b, with a harmonic mean of 5.77.", "The mean plasma frequency is 5.12 eV for the majority spin and 4.12 eV for the minority spin, which add in squares. In these sums the two spins have 0.15 and 1.06 states per eV and atom, with root-mean-square velocities of 8.76 and 2.64 × 10⁵ m/s. With one relaxation time, the current's spin polarisation is 21%, in favour of the majority spin."]}, "run_times": {"this_property": ["r²SCAN single point with band energies, 30 runs (6 atoms, 1,344 k-points, spin-polarised): from 14 s (bands at 170 k-points) to 27 s (bands at 601 k-points) on 16 vCPUs (AMD EPYC), summing to 9.8 min.", "BoltzTraP2, band interpolation and Boltzmann transport, 3 runs (6 atoms): from 29 s (15 bands, 170 irreducible k-points) to 34 s (16 bands, 1,156 irreducible k-points) on 4 vCPUs (AMD EPYC), summing to 94 s.", "BoltzTraP2, band interpolation and Boltzmann transport, 2 runs (6 atoms, 16 bands): 53 s (3,406 irreducible k-points) and 5.5 min (9,612 irreducible k-points) on 32 vCPUs (AMD EPYC).", "Together these used 6.1 vCPU-hours."]}}